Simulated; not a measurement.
{"formula": "Ti3O3N2", "space_group": "Cm", "property": "shifts of the vibrations at Γ with pressure", "method": {"name": "harmonic modes at Γ, from force constants by perturbation theory in r²SCAN, in cells with 2% less and more volume, with the shape and atoms relaxed", "program": "The DFT code, with our own scripts for the modes and their slopes", "known_error": "In our tests on 14 insulators without moments, half of 62 measured slopes, all under 10 cm⁻¹ per GPa, were met within 0.4, and nine in ten within 1.1."}, "notes": ["A Grüneisen parameter is −d ln ν/d ln V, and a slope is that times the frequency over the bulk modulus, both at zero pressure and 0 K.", "In our tests, two codes' Grüneisen parameters differed by up to 0.15 for lines above 170 cm⁻¹, and mostly by up to 0.4 for those from 90 to 150, and none under 90 was compared. For a line near 90 cm⁻¹ that pressure softens fast, they were −5.9 and −4.4.", "Polar modes are taken at their transverse frequencies.", "The cell's angles change too, so the axes' changes needn't add up to the volume's.", "The remaining notes are on the crystal's structure and ground state.", "The gap in r²SCAN is typically 20 to 30% too narrow, by our tests."], "structure": {"cell": {"a": 9.694, "b": 3.821, "c": 9.836, "beta": 90.53}, "sites": [["Ti", "2a", 0, 0, 0], ["Ti", "2a", 0.0014, 0, 0.3748], ["Ti", "2a", 0.0543, 0, 0.6832], ["Ti", "2a", 0.6549, 0, 0.1916], ["Ti", "2a", 0.7138, 0, 0.4907], ["Ti", "2a", 0.7195, 0, 0.8739], ["O", "2a", 0.5389, 0, 0.0047], ["O", "2a", 0.6077, 0, 0.6855], ["O", "2a", 0.807, 0, 0.0492], ["O", "2a", 0.8089, 0, 0.3159], ["O", "2a", 0.8961, 0, 0.8117], ["O", "2a", 0.9017, 0, 0.5518], ["N", "2a", 0.0918, 0, 0.1791], ["N", "2a", 0.1591, 0, 0.8622], ["N", "2a", 0.1647, 0, 0.5137], ["N", "2a", 0.5487, 0, 0.3611]], "relaxed_in": "r²SCAN", "starting_structure": "a calculated one from the Alexandria database"}, "values": {"highest_mode_slope_cm-1_per_GPa": 4.4, "highest_mode_gruneisen_parameter": 1.15, "least_gruneisen_parameter_of_modes_from_50_cm-1": -1.5, "modes": [{"frequency_cm-1": 140, "symmetry": "A′", "allowed_in": "Raman and infrared", "gruneisen_parameter": 2.8, "slope_cm-1_per_GPa": 1.9, "kinetic_energy_and_motion": "Ti 68%, O 19%"}, {"frequency_cm-1": 140, "symmetry": "A″", "allowed_in": "Raman and infrared", "gruneisen_parameter": 1.4, "slope_cm-1_per_GPa": 0.9, "kinetic_energy_and_motion": "Ti 70%, O 27%"}, {"frequency_cm-1": 147, "symmetry": "A″", "allowed_in": "Raman and infrared", "gruneisen_parameter": 1.5, "slope_cm-1_per_GPa": 1.1, "kinetic_energy_and_motion": "Ti 72%, O 27%"}, {"frequency_cm-1": 162, "symmetry": "A″", "allowed_in": "Raman and infrared", "gruneisen_parameter": -1.5, "slope_cm-1_per_GPa": -1.2, "kinetic_energy_and_motion": "O 80%, Ti 19%"}, {"frequency_cm-1": 167, "symmetry": "A′", "allowed_in": "Raman and infrared", "gruneisen_parameter": 1.9, "slope_cm-1_per_GPa": 1.6, "kinetic_energy_and_motion": "Ti 81%"}, {"frequency_cm-1": 176, "symmetry": "A′", "allowed_in": "Raman and infrared", "gruneisen_parameter": 4.1, "slope_cm-1_per_GPa": 3.6, "kinetic_energy_and_motion": "Ti 93%"}, {"frequency_cm-1": 195, "symmetry": "A″", "allowed_in": "Raman and infrared", "gruneisen_parameter": 2.91, "slope_cm-1_per_GPa": 2.8, "kinetic_energy_and_motion": "Ti 95%"}, {"frequency_cm-1": 199, "symmetry": "A″", "allowed_in": "Raman and infrared", "gruneisen_parameter": 1.74, "slope_cm-1_per_GPa": 1.7, "kinetic_energy_and_motion": "Ti 83%, O 17%"}, {"frequency_cm-1": 205, "symmetry": "A″", "allowed_in": "Raman and infrared", "gruneisen_parameter": 0.33, "slope_cm-1_per_GPa": 0.3, "kinetic_energy_and_motion": "Ti 58%, O 40%"}, {"frequency_cm-1": 238, "symmetry": "A′", "allowed_in": "Raman and infrared", "gruneisen_parameter": 2.5, "slope_cm-1_per_GPa": 2.9, "kinetic_energy_and_motion": "Ti 78%, O 18%"}, {"frequency_cm-1": 242, "symmetry": "A′", "allowed_in": "Raman and infrared", "gruneisen_parameter": 2.12, "slope_cm-1_per_GPa": 2.5, "kinetic_energy_and_motion": "Ti 67%, O 23%"}, {"frequency_cm-1": 244, "symmetry": "A″", "allowed_in": "Raman and infrared", "gruneisen_parameter": 0.79, "slope_cm-1_per_GPa": 0.9, "kinetic_energy_and_motion": "Ti 61%, O 39%"}, {"frequency_cm-1": 261, "symmetry": "A″", "allowed_in": "Raman and infrared", "gruneisen_parameter": -0.75, "slope_cm-1_per_GPa": -1.0, "kinetic_energy_and_motion": "O 72%, Ti 27%"}, {"frequency_cm-1": 269, "symmetry": "A′", "allowed_in": "Raman and infrared", "gruneisen_parameter": 2.08, "slope_cm-1_per_GPa": 2.8, "kinetic_energy_and_motion": "Ti 66%, O 20%"}, {"frequency_cm-1": 277, "symmetry": "A′", "allowed_in": "Raman and infrared", "gruneisen_parameter": 2.93, "slope_cm-1_per_GPa": 4.0, "kinetic_energy_and_motion": "Ti 70%, O 21%; stretches Ti–O"}, {"frequency_cm-1": 282, "symmetry": "A″", "allowed_in": "Raman and infrared", "gruneisen_parameter": -0.7, "slope_cm-1_per_GPa": -1.0, "kinetic_energy_and_motion": "O 81%, Ti 19%"}, {"frequency_cm-1": 294, "symmetry": "A′", "allowed_in": "Raman and infrared", "gruneisen_parameter": 1.85, "slope_cm-1_per_GPa": 2.7, "kinetic_energy_and_motion": "O 62%, Ti 25%; stretches Ti–O"}, {"frequency_cm-1": 296, "symmetry": "A′", "allowed_in": "Raman and infrared", "gruneisen_parameter": 1.36, "slope_cm-1_per_GPa": 2.0, "kinetic_energy_and_motion": "O 47%, Ti 36%, N 17%"}, {"frequency_cm-1": 326, "symmetry": "A′", "allowed_in": "Raman and infrared", "gruneisen_parameter": 1.82, "slope_cm-1_per_GPa": 2.9, "kinetic_energy_and_motion": "O 53%, Ti 40%; stretches Ti–O"}, {"frequency_cm-1": 347, "symmetry": "A′", "allowed_in": "Raman and infrared", "gruneisen_parameter": 1.85, "slope_cm-1_per_GPa": 3.2, "kinetic_energy_and_motion": "O 60%, Ti 26%; stretches Ti–O"}, {"frequency_cm-1": 356, "symmetry": "A′", "allowed_in": "Raman and infrared", "gruneisen_parameter": 1.83, "slope_cm-1_per_GPa": 3.2, "kinetic_energy_and_motion": "Ti 72%, O 21%"}, {"frequency_cm-1": 376, "symmetry": "A′", "allowed_in": "Raman and infrared", "gruneisen_parameter": 1.44, "slope_cm-1_per_GPa": 2.7, "kinetic_energy_and_motion": "Ti 50%, N 31%, O 19%"}, {"frequency_cm-1": 402, "symmetry": "A′", "allowed_in": "Raman and infrared", "gruneisen_parameter": 1.23, "slope_cm-1_per_GPa": 2.4, "kinetic_energy_and_motion": "O 54%, Ti 34%"}, {"frequency_cm-1": 408, "symmetry": "A″", "allowed_in": "Raman and infrared", "gruneisen_parameter": 3.61, "slope_cm-1_per_GPa": 7.3, "kinetic_energy_and_motion": "N 45%, O 37%, Ti 18%; stretches Ti–O"}, {"frequency_cm-1": 425, "symmetry": "A′", "allowed_in": "Raman and infrared", "gruneisen_parameter": 1.23, "slope_cm-1_per_GPa": 2.6, "kinetic_energy_and_motion": "N 48%, Ti 27%, O 25%"}, {"frequency_cm-1": 429, "symmetry": "A′", "allowed_in": "Raman and infrared", "gruneisen_parameter": 1.18, "slope_cm-1_per_GPa": 2.5, "kinetic_energy_and_motion": "O 63%, Ti 19%, N 18%; stretches Ti–O"}, {"frequency_cm-1": 449, "symmetry": "A′", "allowed_in": "Raman and infrared", "gruneisen_parameter": 1.24, "slope_cm-1_per_GPa": 2.7, "kinetic_energy_and_motion": "Ti 70%, O 28%"}, {"frequency_cm-1": 466, "symmetry": "A″", "allowed_in": "Raman and infrared", "gruneisen_parameter": 2.77, "slope_cm-1_per_GPa": 6.4, "kinetic_energy_and_motion": "N 51%, O 43%; stretches Ti–O"}, {"frequency_cm-1": 491, "symmetry": "A′", "allowed_in": "Raman and infrared", "gruneisen_parameter": 1.14, "slope_cm-1_per_GPa": 2.8, "kinetic_energy_and_motion": "O 41%, N 41%, Ti 19%"}, {"frequency_cm-1": 500, "symmetry": "A″", "allowed_in": "Raman and infrared", "gruneisen_parameter": 2.35, "slope_cm-1_per_GPa": 5.8, "kinetic_energy_and_motion": "N 74%, O 20%"}, {"frequency_cm-1": 503, "symmetry": "A′", "allowed_in": "Raman and infrared", "gruneisen_parameter": 1.21, "slope_cm-1_per_GPa": 3.0, "kinetic_energy_and_motion": "O 43%, N 41%, Ti 17%"}, {"frequency_cm-1": 510, "symmetry": "A′", "allowed_in": "Raman and infrared", "gruneisen_parameter": 1.22, "slope_cm-1_per_GPa": 3.1, "kinetic_energy_and_motion": "N 48%, O 32%, Ti 20%; stretches Ti–O"}, {"frequency_cm-1": 528, "symmetry": "A′", "allowed_in": "Raman and infrared", "gruneisen_parameter": 1.04, "slope_cm-1_per_GPa": 2.7, "kinetic_energy_and_motion": "N 53%, O 27%, Ti 20%"}, {"frequency_cm-1": 541, "symmetry": "A′", "allowed_in": "Raman and infrared", "gruneisen_parameter": 1.03, "slope_cm-1_per_GPa": 2.8, "kinetic_energy_and_motion": "O 61%, N 32%; stretches Ti–O"}, {"frequency_cm-1": 550, "symmetry": "A′", "allowed_in": "Raman and infrared", "gruneisen_parameter": 0.99, "slope_cm-1_per_GPa": 2.7, "kinetic_energy_and_motion": "N 51%, O 43%"}, {"frequency_cm-1": 585, "symmetry": "A′", "allowed_in": "Raman and infrared", "gruneisen_parameter": 1.1, "slope_cm-1_per_GPa": 3.2, "kinetic_energy_and_motion": "N 60%, O 34%"}, {"frequency_cm-1": 596, "symmetry": "A′", "allowed_in": "Raman and infrared", "gruneisen_parameter": 1.23, "slope_cm-1_per_GPa": 3.6, "kinetic_energy_and_motion": "O 60%, N 34%; stretches Ti–O"}, {"frequency_cm-1": 609, "symmetry": "A″", "allowed_in": "Raman and infrared", "gruneisen_parameter": 1.6, "slope_cm-1_per_GPa": 4.8, "kinetic_energy_and_motion": "N 60%, O 39%; stretches Ti–O"}, {"frequency_cm-1": 620, "symmetry": "A″", "allowed_in": "Raman and infrared", "gruneisen_parameter": 1.55, "slope_cm-1_per_GPa": 4.7, "kinetic_energy_and_motion": "N 71%, O 28%"}, {"frequency_cm-1": 666, "symmetry": "A′", "allowed_in": "Raman and infrared", "gruneisen_parameter": 0.78, "slope_cm-1_per_GPa": 2.6, "kinetic_energy_and_motion": "O 46%, N 43%; stretches Ti–O"}, {"frequency_cm-1": 667, "symmetry": "A″", "allowed_in": "Raman and infrared", "gruneisen_parameter": 1.37, "slope_cm-1_per_GPa": 4.5, "kinetic_energy_and_motion": "N 76%, O 24%"}, {"frequency_cm-1": 687, "symmetry": "A′", "allowed_in": "Raman and infrared", "gruneisen_parameter": 1.08, "slope_cm-1_per_GPa": 3.7, "kinetic_energy_and_motion": "N 50%, O 47%; stretches Ti–O"}, {"frequency_cm-1": 735, "symmetry": "A′", "allowed_in": "Raman and infrared", "gruneisen_parameter": 1.08, "slope_cm-1_per_GPa": 3.9, "kinetic_energy_and_motion": "O 49%, N 40%; stretches Ti–O"}, {"frequency_cm-1": 762, "symmetry": "A′", "allowed_in": "Raman and infrared", "gruneisen_parameter": 1.24, "slope_cm-1_per_GPa": 4.7, "kinetic_energy_and_motion": "O 54%, N 35%; stretches Ti–O"}, {"frequency_cm-1": 769, "symmetry": "A′", "allowed_in": "Raman and infrared", "gruneisen_parameter": 1.15, "slope_cm-1_per_GPa": 4.4, "kinetic_energy_and_motion": "O 71%, N 22%; stretches Ti–O"}], "bulk_modulus_GPa": 203, "percent_change_of_axes_for_1_percent_of_volume": {"a": 0.4, "b": 0.22, "c": 0.38}}, "ground_state": {"method": "r²SCAN", "program": "dft", "energy_above_hull_meV_per_atom": 10, "magnetic_order": "none"}, "notes_on_the_results": {"notes": ["A separate calculation of its harmonic spectrum, by frozen waves, found no imaginary mode at its own wavevectors."]}, "run_times": {"this_property": ["r²SCAN relaxation in a fixed cell, 7 runs (16 atoms, 240 k-points): from 22 s (4 steps) to 42 s (6 steps) on 16 vCPUs (AMD EPYC), summing to 3.9 min.", "r²SCAN DFPT Γ-point phonons with their ground state, 3 runs (16 atoms, 80 k-points): 47 to 87 s each on 16 vCPUs (Intel Xeon), summing to 3.3 min.", "Together these used 1.9 vCPU-hours."]}}